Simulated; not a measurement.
{"formula": "YPS4", "space_group": "I4_1/acd", "property": "effective masses", "method": {"name": "r²SCAN without spin–orbit coupling or phonons, as the bare bands' conductivity masses, averaged over each edge's carriers at 300 K", "program": "The DFT code and BoltzTraP2 26.3.1", "known_error": "In our tests against HSE06 with spin–orbit coupling, r²SCAN's mean masses were 8% off for the electrons of 12 semiconductors and 13% off for the holes of nine, which were mostly too light."}, "notes": ["A carrier's mass is the harmonic mean over directions.", "The distance to the next band is the least at one k-point, among the states within 0.1 eV of the edge.", "Spin–orbit coupling splits a degenerate valence top, and can make the holes' density-of-states mass lighter.", "Coordinates of k are in the reciprocal axes of the conventional cell.", "The remaining notes are on the crystal's structure and ground state.", "The gap in r²SCAN is typically 20 to 30% too narrow, by our tests."], "caution": "The crystal's structure or ground state is in some doubt; see the notes after the results.", "structure": {"origin_choice": 2, "cell": {"a": 10.74, "c": 19.095}, "sites": [["Y", "8a", 0, 0.25, 0.375], ["Y", "8b", 0, 0.25, 0.125], ["P", "16e", 0.0377, 0, 0.25], ["S", "32g", 0.0661, 0.0043, 0.8391], ["S", "32g", 0.0882, 0.1133, 0.0034]], "relaxed_in": "r²SCAN", "starting_structure": "a measured one from the Crystallography Open Database"}, "values": {"electron_mass_mₑ": 1.9, "electron_masses_by_direction_mₑ": {"in the ab plane": 2.1, "along c": 1.5}, "electron_density_of_states_mass_mₑ": 4.0, "effective_density_of_conduction_states_at_300_K_per_cm3": 2e+20, "conduction_bottom_at": "near k = (0.23, 0, 1)", "distance_to_the_next_conduction_band_eV": 0.0, "hole_mass_mₑ": 1.6, "hole_masses_by_direction_mₑ": {"in the ab plane": 2.2, "along c": 1.1}, "hole_density_of_states_mass_mₑ": 2.5, "effective_density_of_valence_states_at_300_K_per_cm3": 9.7e+19, "valence_top_at": "zone-boundary point k = (0, 0, 1)", "distance_to_the_next_valence_band_eV": 0.0}, "ground_state": {"method": "r²SCAN", "program": "dft", "energy_above_hull_meV_per_atom": 0, "magnetic_order": "none"}, "notes_on_the_results": {"notes": ["Two bands meet at the valence top.", "The remaining notes are on the crystal's structure and ground state.", "Only estimates put some other structures of this formula higher, so one may still be lower. They rest on stored DFT results in the DFT code's r²SCAN+rVV10, shifted by a fit to the scale of the DFT code's r²SCAN. Only the shift depends on structures that a learned potential relaxed."]}, "run_times": {"this_property": ["r²SCAN single point with band energies, 7 runs (48 atoms, 16 k-points): from 11 s (bands at 1 k-point) to 2.9 min (bands at 320 k-points) on 16 vCPUs (AMD EPYC), summing to 10 min.", "BoltzTraP2, band interpolation and Boltzmann transport (48 atoms, 15 bands, 339 irreducible k-points): 10 s on 4 vCPUs (AMD EPYC).", "Together these used 2.7 vCPU-hours."]}}